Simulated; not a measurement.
{"formula": "ScHf2Pt2", "space_group": "P4/mbm", "property": "Bader charges", "method": {"name": "r²SCAN, with Bader's analysis of the density", "program": "our DFT code", "known_error": "In our tests on over 100 crystals, our DFT code's and VASP's mean charges of an element differed by 0.01 e in the median, and by about 0.3 e at most, in perchlorates, where our DFT code's match a calculation with all the electrons."}, "notes": ["A Bader charge is not an oxidation state: in a salt it's usually smaller, and in an alloy it also counts how the atoms share the space.", "Our own script averages the atoms' charges, and gives any maximum of the density on a bond between two like atoms of a non-metal or metalloid to those atoms.", "Electrons between the atoms, as in an electride, count as an atom's unless the density has a maximum there.", "The values leave out spin–orbit coupling."], "values": {"mean_charges_e": {"Sc": 1.31, "Hf": 1.6, "Pt": -2.26}, "mean_basin_volumes_Å3": {"Sc": 13.6, "Hf": 14.9, "Pt": 27.0}}, "structure": {"cell": {"a": 7.583, "c": 3.389}, "sites": [["Sc", "2a", 0, 0, 0], ["Hf", "4h", 0.1651, 0.6651, 0.5], ["Pt", "4g", 0.3662, 0.8662, 0]], "relaxed_in": "r²SCAN", "starting_structure": "a calculated one from the Alexandria database"}, "ground_state": {"method": "r²SCAN", "program": "our DFT code", "energy_above_hull_meV_per_atom": 105, "magnetic_order": "none"}, "run_times": {"this_property": ["Our DFT code, r²SCAN single point with Bader charges (10 atoms, 450 k-points): 1.9 min on 4 vCPUs (Intel Xeon)."]}}